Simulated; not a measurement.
{"formula": "Rb3V3O8", "space_group": "P-3m1", "property": "magnetic ground state among collinear orders", "method": {"name": "r²SCAN+U (U = 1 eV on V)", "program": "dft", "known_error": "On oxides and halides with a U in our tests, it told rightly whether a magnet has a net moment or is an antiferromagnet in 158 of 184, missed measured ordered moments by 0.3 μB on average, and gave an order to 10 of 11 that really have none. Its competing phases and elements may have used any of our builds. Put on one zero, their energies agreed within 0.13 meV per atom in nine of ten, but about one magnetic run in fifty ended in another state."}, "notes": ["The moments are spins alone, and a site's is that within a sphere whose radius is about 0.4 of its atom's shortest bond.", "A label such as V1 counts that element's sites, in the structure's order.", "In our tests on oxides, the gap in r²SCAN with a U missed measured ones by 0.5 eV on average, and was about as often too wide as too narrow.", "The nearest spins form triangles, whose three spins can't all be opposed. So a non-collinear order, which this search leaves out, may be lower."], "caution": "Some of these results are doubtful; see the notes after them.", "structure": {"cell": {"a": 5.727, "c": 7.773}, "sites": [["Rb", "1a", 0, 0, 0], ["Rb", "2d", "1/3", "2/3", 0.2869], ["V", "1b", 0, 0, 0.5], ["V", "2d", "1/3", "2/3", 0.7206], ["O", "2d", "1/3", "2/3", 0.9334], ["O", "6i", 0.1675, 0.8325, 0.6488]], "relaxed_in": "r²SCAN+U (U = 1 eV on V)", "starting_structure": "a guess, made by putting other elements into another crystal's structure, and relaxing or resizing it with learned potentials"}, "values": {"magnetic_order": "antiferromagnetic", "kind_of_order_is_decided_in_this_method": true, "net_moment_μB_per_formula_unit": 0.0, "site_moments_μB": {"V1": [1.5, -1.5]}, "list_of_orders": [{"order": "the ground state's order (spins opposed in 2/3 of the V1–V1 pairs at 5.73 Å and all at 7.77 Å)", "energy_meV_per_magnetic_atom": -3.3}, {"order": "spins opposed in 2/3 of the V1–V1 pairs at 5.73 Å and none at 7.77 Å", "energy_meV_per_magnetic_atom": -3.1}, {"order": "spins opposed in none of the V1–V1 pairs at 5.73 Å and all at 7.77 Å", "energy_meV_per_magnetic_atom": 0.0}, {"order": "parallel spins", "energy_meV_per_magnetic_atom": 0}]}, "ground_state": {"method": "r²SCAN+U", "program": "dft", "energy_above_hull_meV_per_atom": 0}, "notes_on_the_results": {"notes": ["By their coarse meshes of k-points, the list's energies can be several meV off.", "Spins are opposed in 2/3 of the V1–V1 pairs at 5.73 Å and in all at 7.77 Å. The spins form alternating (011) layers, 4.2 Å apart.", "This is the lowest state found from five collinear starts. The list's distances and energies, per magnetic atom, are from rougher runs with fewer k-points, on the structure relaxed from parallel spins. With the full k-points, and relaxed only where that promised a gain, this state lies 3.1 meV per magnetic atom below parallel spins. Relaxing this order promised next to no gain, so its structure is the one to which the parallel start relaxed. The list leaves out the state without moments, which lies at +1506. The atoms that count as magnetic here are 1/3 of the V.", "The electrons with a U may settle in several states, and this is the lowest that a search found in this cell."]}}